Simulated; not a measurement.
{"formula": "CuNiRhF6", "space_group": "P4_2nm", "property": "relaxed structure and formation energy", "method": {"name": "r²SCAN+U (U = 2.4 eV on Ni)", "program": "dft", "known_error": "On oxides and halides with a U in our tests, it missed measured formation enthalpies by 0.03 eV per atom and volumes by 1% on average. Its competing phases and elements may have used any of our builds. Put on one zero, their energies agreed within 0.13 meV per atom in nine of ten, but about one magnetic run in fifty ended in another state."}, "notes": ["The hull is built from a list of measured and predicted phases of these elements, in the same method. Most of those were relaxed by a learned potential and then loosely by DFT, which in a few left the potential's cell as it was.", "The energies of the metals with a U, and of O₂, F₂ and Cl₂, each have a shift that is fitted to measured formation enthalpies.", "In our tests on fluorides of Cr and Co, the method favoured the metal's higher valence by about 0.2 eV per metal atom, which bears on the energy above the hull.", "A label such as F1 counts that element's sites, in the structure's order.", "The formation energy is relative to fcc Cu, Ni's fitted energy, fcc Rh and F₂'s fitted energy.", "Our list of phases has no other structure of this formula, so none was compared.", "r²SCAN+U can choose the wrong magnetic order, or give one to a crystal that really has none."], "caution": "Some of these results are doubtful; see the notes after them.", "structure": {"cell": {"a": 4.704, "c": 9.607}, "sites": [["Cu", "2a", 0, 0, 0], ["Ni", "2a", 0, 0, 0.3334], ["Rh", "2a", 0, 0, 0.667], ["F", "4c", 0.1939, 0.1939, 0.5005], ["F", "4c", 0.197, 0.197, 0.1717], ["F", "4c", 0.2007, 0.2007, 0.8299]], "relaxed_in": "r²SCAN+U (U = 2.4 eV on Ni)", "before_relaxation": {"source": "a calculated one from the Alexandria database", "space_group": "P4_2nm", "cell": {"a": 4.801, "c": 9.635}, "sites": [["Cu", "2a", 0, 0, 0], ["Ni", "2a", 0, 0, 0.3305], ["Rh", "2a", 0, 0, 0.6651], ["F", "4c", 0.1908, 0.1908, 0.4989], ["F", "4c", 0.1967, 0.1967, 0.1686], ["F", "4c", 0.2001, 0.2001, 0.8275]]}}, "values": {"formation_energy_eV_per_atom": -1.827, "energy_above_hull_meV_per_atom": 100, "band_gap_eV": 0.15, "gap_is_direct": false, "least_direct_gap_eV": 0.22, "density_g_per_cm3": 5.3, "volume_Å3_per_atom": 11.81, "magnetic_order": "ferrimagnetic", "kind_of_order_is_decided_in_this_method": true, "net_moment_μB_per_formula_unit": 2.0, "dimensions_of_bonding": 3, "is_polar": true, "nearest_neighbours_Å": {"Ni–F": 1.99, "Rh–F": 2.02, "Cu–F": 2.04}, "neighbours": {"Cu": "6 F (2 at 2.04 and 4 at 2.11 Å) [CuF₆ octahedron, angles 77 to 102°]", "Ni": "6 F (2 at 1.99, 2 at 2.03 and 2 at 2.06 Å) [NiF₆ octahedron, angles 78 to 101°]", "Rh": "6 F (2 at 2.02, 2 at 2.05 and 2 at 2.06 Å) [RhF₆ octahedron, angles 78 to 101°]", "F1": "1 Cu at 2.04 Å, 1 Rh at 2.05 Å and 1 Ni at 2.06 Å", "F2": "1 Rh at 2.02 Å, 1 Ni at 2.03 Å and 1 Cu at 2.11 Å", "F3": "1 Ni at 1.99 Å, 1 Rh at 2.06 Å and 1 Cu at 2.11 Å"}, "shortest_distances_of_other_pairs_Å": {"Cu–Rh": 3.2, "Cu–Ni": 3.2, "Ni–Rh": 3.21}, "lowest_mixture_of_other_formulas": [{"formula": "CuF2", "space_group": "P2_1/c", "share_of_atoms": 0.333, "formation_energy_eV_per_atom": -1.847, "structure_is_from": "the Materials Project"}, {"formula": "NiF2", "space_group": "P4_2/mnm", "share_of_atoms": 0.333, "formation_energy_eV_per_atom": -2.309, "structure_is_from": "the Materials Project"}, {"formula": "RhF3", "space_group": "R-3c", "share_of_atoms": 0.296, "formation_energy_eV_per_atom": -1.827, "structure_is_from": "the Materials Project"}, {"formula": "Rh", "share_of_atoms": 0.037}], "energy_above_that_mixture_meV_per_atom": 100}, "notes_on_the_results": {"notes": ["A learned potential took the relaxation's first steps, and DFT finished it. Its relaxation looked for no distortion of lower symmetry, except any that an order of spins or orbitals brings. A separate calculation of its harmonic phonons, in the same method, gave an imaginary mode. That may mean that the crystal would distort at 0 K, but in a metal or a magnet it can also be only an error of that calculation. These values are for the structure as given.", "Through its 6 F, Cu shares edges with 1 Ni and 1 Rh, and corners with 4 Ni and 4 Rh. Through its 6 F, Ni shares edges with 1 Cu and 1 Rh, and corners with 4 Cu and 4 Rh. Through its 6 F, Rh shares edges with 1 Cu and 1 Ni, and corners with 4 Cu and 4 Ni.", "Occupations of the d shells' natural orbitals, out of 1 for each spin, with U = 2.4 eV on Ni: Ni, majority 1.00 × 4, 0.99 and minority 1.00 × 3, 0.11, 0.10.", "The electrons with a U may settle in several states, and this is the lowest that a search found in this cell.", "The band gap is indirect, from A to a point near k = (0.23, 0, 0). Both edges of the gap belong to the minority spin. The least direct gap within one spin lies at a point near k = (0.23, 0.23, 0.5). Here k is in the reciprocal axes of the conventional cell.", "The crystal has moments on Cu, which has no U, and in our tests on such compounds so narrow a gap in r²SCAN+U was typically a seventh of HSE06's."]}, "run_times": {"relaxation_and_ground_state": ["The learned potential PET-OMat, first guess at the structure, which DFT may not use (18 atoms): 12 s on 4 vCPUs (AMD EPYC).", "r²SCAN+U single point, 12 runs (18 atoms): from 13 s (32 k-points, spin-polarised, light settings) to 79 s (200 k-points, spin-polarised) on 4 vCPUs (AMD EPYC), summing to 6.7 min.", "r²SCAN+U single point, 8 runs (spin-polarised): from 21 s (36 atoms, 75 k-points, light settings) to 84 s (36 atoms, 100 k-points) on 16 vCPUs (AMD EPYC), summing to 5.7 min.", "r²SCAN+U search for the lowest filling of the orbitals, 2 runs (18 atoms, 18 k-points, spin-polarised, light settings): 21 to 62 s each on 4 vCPUs (AMD EPYC).", "r²SCAN+U relaxation, 3 runs (spin-polarised): from 38 s (18 atoms, 100 k-points, 7 steps) to 2.2 min (36 atoms, 54 k-points, 6 steps) on 16 vCPUs (AMD EPYC), summing to 4.2 min.", "r²SCAN+U single point with band energies, 2 runs (18 atoms, 200 k-points, spin-polarised): 30 s (bands at 66 k-points) and 34 s (bands at 54 k-points) on 16 vCPUs (AMD EPYC).", "Together these used 3.5 vCPU-hours."]}}